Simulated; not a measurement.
{"material": "amorphous Hf₀.₇Ga₀.₃O₁.₈₅ on Si₃Ge", "family": "amorphous insulators on silicon, germanium and other cubic channels", "design": {"channel": "Si3Ge", "host": "Hf", "guest": "Ga", "share": 0.3, "nitrogen": 0}, "what": "one cell of amorphous Hf₀.₇Ga₀.₃O₁.₈₅", "formula": "Ga12Hf28O74", "method": "Quenched from the melt with the learned potential PET-MAD, which also gave the vibrations, and relaxed with its cell in r²SCAN (our DFT code). The gap with vibrations is from one snapshot, so its difference from the gap at rest is noisy. A gap is at Γ. It passes over one filled level for every 20 anions, and up to as many empty ones that are spread over fewer than ten atoms. The optical permittivity is from r²SCAN in VASP.", "check_against_measurements": {"summary": "This method failed its check, against internal photoemission from one group on 12 channels and photoemission from seven groups on silicon. Between channels, a change in the insulator's conduction edge over the channel's valence edge was 0.68 eV off (root mean square), where 0.5 was allowed and predicting no change gives 0.70. A change of insulator was 0.69 eV off for electrons, against 0.64, and 0.87 for holes, against 0.92. Without silica, both were about twice as far off as predicting no change. Against internal photoemission, the conduction edges of insulators other than silica lay 0.5 eV too low on silicon, on average, and 0.5 eV too high on germanium. Barriers for holes were 0.7 eV too high on average, and Al₂O₃'s and HfO₂'s on silicon 0.9 to 2.3 eV too high. Nine of the alloy channels weren't compared, SiGe among them. The channel's gap, which the barrier for electrons subtracts, is unchecked, as are the density, the permittivity and the bonds.", "properties": {}}, "caveats": ["By our own rule, a cell is partly crystallised if its cations' strongest Bragg peak is over half a perfect crystal's. Glassy ones have 0.15 to 0.4 of it, and some lie between.", "The hybrid's gaps of these glasses can miss those of real films by about 2 eV either way. Silica's is 9.9 eV against a measured 8.9 (Afanas'ev and Stesmans, 2000)."], "quench_ps": 13.8, "partly_crystallised": false, "density_g_cm3": 7.295, "optical_permittivity_zz": 3.562, "gap_ev": {"r2scan": 4.133, "hse06": 5.204, "dielectric_dependent_pbe0": 6.25, "dielectric_dependent_pbe0_with_vibrations": 5.976}, "cations": {"Ga": {"anions_around": 4.25, "median_bond_angstrom": 1.871}, "Hf": {"anions_around": 6.286, "median_bond_angstrom": 2.099}}, "largest_force_left_ev_angstrom": 0.022, "structure_from_learned_potential": {"lattice_angstrom": [[11.724, 0.0, 0.0], [0.0, 11.724, 0.0], [0.0, 0.0, 11.724]], "sites_fractional": [["O", 0.5322, 0.8162, 0.3028], ["Ga", 0.7013, 0.7971, 0.0513], ["O", 0.4064, 0.7161, 0.0128], ["O", 0.206, 0.1232, 0.8418], ["Hf", 0.6875, 0.8322, 0.3622], ["O", 0.6582, 0.6385, 0.0825], ["Hf", 0.6426, 0.99, 0.891], ["O", 0.0385, 0.7001, 0.3282], ["Hf", 0.0217, 0.6373, 0.9985], ["O", 0.1255, 0.1647, 0.5059], ["O", 0.7575, 0.8521, 0.1839], ["Hf", 0.2895, 0.5273, 0.5242], ["O", 0.9958, 0.0558, 0.7379], ["Hf", 0.1869, 0.6251, 0.2621], ["O", 0.5452, 0.2223, 0.3672], ["O", 0.7602, 0.6779, 0.314], ["Hf", 0.8469, 0.4037, 0.5933], ["Hf", 0.7387, 0.1907, 0.7342], ["O", 0.882, 0.4993, 0.2995], ["Hf", 0.8765, 0.3225, 0.3231], ["O", 0.6737, 0.4449, 0.2364], ["O", 0.3174, 0.3805, 0.4133], ["O", 0.6715, 0.7743, 0.5172], ["O", 0.1713, 0.7198, 0.9753], ["O", 0.6853, 0.063, 0.0357], ["Hf", 0.2007, 0.7285, 0.7994], ["O", 0.7153, 0.0099, 0.3872], ["O", 0.0543, 0.3124, 0.2775], ["Hf", 0.5293, 0.2916, 0.9448], ["O", 0.404, 0.1889, 0.9753], ["O", 0.571, 0.8558, 0.9906], ["Hf", 0.8801, 0.0313, 0.3275], ["O", 0.6, 0.8441, 0.7577], ["O", 0.5386, 0.5788, 0.3858], ["O", 0.1412, 0.5109, 0.3964], ["O", 0.8992, 0.0679, 0.1603], ["O", 0.7486, 0.364, 0.4467], ["Ga", 0.7004, 0.7662, 0.6687], ["Hf", 0.7012, 0.5378, 0.3849], ["O", 0.2829, 0.4431, 0.8211], ["O", 0.2948, 0.8671, 0.8701], ["Hf", 0.3218, 0.0457, 0.9289], ["Hf", 0.047, 0.1567, 0.8746], ["O", 0.9765, 0.3844, 0.4706], ["Ga", 0.6057, 0.2988, 0.2293], ["Ga", 0.2767, 0.802, 0.0599], ["Hf", 0.134, 0.4497, 0.739], ["O", 0.849, 0.8187, 0.6884], ["O", 0.7758, 0.3808, 0.7542], ["O", 0.3508, 0.5577, 0.212], ["O", 0.2314, 0.3615, 0.0961], ["Ga", 0.6807, 0.5157, 0.8197], ["O", 0.4302, 0.5044, 0.6098], ["O", 0.5543, 0.4078, 0.8104], ["Hf", 0.7925, 0.1788, 0.0772], ["Ga", 0.1813, 0.0533, 0.3936], ["O", 0.761, 0.4701, 0.9506], ["O", 0.8846, 0.6454, 0.1113], ["O", 0.9467, 0.9742, 0.5029], ["Ga", 0.8868, 0.3772, 0.884], ["Ga", 0.3953, 0.2623, 0.3454], ["O", 0.743, 0.2079, 0.2692], ["Hf", 0.9767, 0.5663, 0.4326], ["Hf", 0.1527, 0.3207, 0.4257], ["O", 0.1844, 0.9158, 0.4633], ["O", 0.3702, 0.688, 0.7687], ["O", 0.8188, 0.5587, 0.5138], ["O", 0.2741, 0.765, 0.2135], ["O", 0.9028, 0.1728, 0.4187], ["O", 0.669, 0.1705, 0.5862], ["O", 0.6116, 0.1773, 0.8463], ["O", 0.0013, 0.9992, 0.9486], ["Hf", 0.789, 0.5055, 0.1173], ["Ga", 0.8932, 0.7673, 0.2136], ["O", 0.2037, 0.601, 0.6542], ["O", 0.0658, 0.8109, 0.7413], ["O", 0.556, 0.6212, 0.8606], ["O", 0.4474, 0.317, 0.2069], ["O", 0.9269, 0.7299, 0.8871], ["Hf", 0.9831, 0.1162, 0.5802], ["O", 0.9763, 0.4619, 0.9904], ["Ga", 0.5199, 0.6065, 0.0165], ["Ga", 0.6727, 0.1586, 0.433], ["O", 0.891, 0.8567, 0.3478], ["Hf", 0.0599, 0.9907, 0.1112], ["O", 0.0339, 0.325, 0.8166], ["Hf", 0.0366, 0.837, 0.452], ["O", 0.4678, 0.9893, 0.8586], ["O", 0.8845, 0.2386, 0.6408], ["O", 0.2347, 0.9639, 0.0655], ["O", 0.1028, 0.5503, 0.1404], ["Hf", 0.91, 0.9067, 0.8262], ["O", 0.4665, 0.4569, 0.015], ["O", 0.014, 0.8308, 0.125], ["Hf", 0.9427, 0.6718, 0.7192], ["O", 0.1833, 0.3881, 0.5867], ["O", 0.7586, 0.6216, 0.7302], ["O", 0.7777, 0.8763, 0.9329], ["O", 0.871, 0.3404, 0.1423], ["Hf", 0.4333, 0.682, 0.3084], ["O", 0.7768, 0.0314, 0.7803], ["O", 0.0641, 0.1954, 0.0449], ["Ga", 0.3633, 0.4252, 0.1305], ["O", 0.0012, 0.7006, 0.5465], ["O", 0.0797, 0.594, 0.8301], ["Hf", 0.4646, 0.8062, 0.859], ["O", 0.6437, 0.2829, 0.0726], ["O", 0.2653, 0.1759, 0.3445], ["O", 0.0655, 0.016, 0.2903], ["Hf", 0.0701, 0.3565, 0.1093], ["O", 0.3057, 0.6628, 0.4167], ["O", 0.8547, 0.2228, 0.9165], ["Hf", 0.4227, 0.5202, 0.7732], ["O", 0.9701, 0.5017, 0.6668]]}, "structure_after_r2scan": {"lattice_angstrom": [[11.805, 0.102, -0.016], [0.102, 11.405, -0.0], [-0.016, -0.0, 11.868]], "sites_fractional": [["O", 0.526, 0.8233, 0.3113], ["Ga", 0.6969, 0.7999, 0.0537], ["O", 0.4008, 0.7202, 0.0087], ["O", 0.2077, 0.1288, 0.8397], ["Hf", 0.6824, 0.8365, 0.3647], ["O", 0.651, 0.6387, 0.0863], ["Hf", 0.641, 0.9912, 0.891], ["O", 0.0383, 0.6996, 0.3248], ["Hf", 0.024, 0.6388, 0.9968], ["O", 0.1267, 0.1602, 0.5047], ["O", 0.7527, 0.8575, 0.1841], ["Hf", 0.2908, 0.5253, 0.525], ["O", 0.9966, 0.0557, 0.7379], ["Hf", 0.1866, 0.6234, 0.2637], ["O", 0.5508, 0.2219, 0.368], ["O", 0.7378, 0.6744, 0.3119], ["Hf", 0.8503, 0.4028, 0.595], ["Hf", 0.7388, 0.1948, 0.7405], ["O", 0.8771, 0.5016, 0.3011], ["Hf", 0.8798, 0.3214, 0.319], ["O", 0.6725, 0.4405, 0.2434], ["O", 0.3188, 0.3787, 0.4111], ["O", 0.6707, 0.777, 0.5178], ["O", 0.1722, 0.7227, 0.9717], ["O", 0.6872, 0.0641, 0.0354], ["Hf", 0.2017, 0.7318, 0.7972], ["O", 0.7145, 0.0212, 0.3973], ["O", 0.055, 0.3122, 0.2768], ["Hf", 0.5308, 0.2926, 0.9495], ["O", 0.4051, 0.1921, 0.9783], ["O", 0.5676, 0.8555, 0.9881], ["Hf", 0.8708, 0.0361, 0.3247], ["O", 0.5996, 0.8462, 0.757], ["O", 0.5285, 0.5755, 0.3945], ["O", 0.1401, 0.5092, 0.3962], ["O", 0.9034, 0.066, 0.1586], ["O", 0.7479, 0.344, 0.449], ["Ga", 0.7015, 0.7685, 0.6677], ["Hf", 0.6908, 0.5354, 0.3892], ["O", 0.2878, 0.4371, 0.816], ["O", 0.2933, 0.8737, 0.8593], ["Hf", 0.3214, 0.0491, 0.9285], ["Hf", 0.0484, 0.154, 0.8728], ["O", 0.9762, 0.3833, 0.47], ["Ga", 0.6094, 0.2906, 0.2297], ["Ga", 0.2734, 0.8012, 0.0634], ["Hf", 0.1384, 0.4469, 0.7366], ["O", 0.848, 0.8211, 0.6894], ["O", 0.7828, 0.3816, 0.7571], ["O", 0.354, 0.5577, 0.214], ["O", 0.2339, 0.3561, 0.1054], ["Ga", 0.6846, 0.5196, 0.8248], ["O", 0.43, 0.4991, 0.6112], ["O", 0.5608, 0.4075, 0.8147], ["Hf", 0.7953, 0.179, 0.0754], ["Ga", 0.1828, 0.0481, 0.3922], ["O", 0.7698, 0.4768, 0.9536], ["O", 0.8832, 0.6469, 0.1106], ["O", 0.9397, 0.9703, 0.5022], ["Ga", 0.8921, 0.3803, 0.886], ["Ga", 0.3989, 0.2576, 0.344], ["O", 0.7546, 0.2025, 0.2566], ["Hf", 0.974, 0.5651, 0.4306], ["Hf", 0.1549, 0.3181, 0.4239], ["O", 0.1828, 0.9108, 0.4675], ["O", 0.3709, 0.6866, 0.767], ["O", 0.8135, 0.5534, 0.5102], ["O", 0.2709, 0.7677, 0.2154], ["O", 0.9143, 0.1726, 0.4138], ["O", 0.6532, 0.1763, 0.6037], ["O", 0.6139, 0.1771, 0.8514], ["O", 0.0024, 0.9957, 0.9485], ["Hf", 0.7819, 0.5101, 0.1242], ["Ga", 0.8945, 0.7785, 0.2033], ["O", 0.203, 0.6023, 0.652], ["O", 0.064, 0.8121, 0.7394], ["O", 0.5557, 0.6238, 0.8638], ["O", 0.4514, 0.3094, 0.2061], ["O", 0.9275, 0.7275, 0.8842], ["Hf", 0.9855, 0.1105, 0.5786], ["O", 0.9913, 0.459, 0.9837], ["Ga", 0.5155, 0.61, 0.0168], ["Ga", 0.6735, 0.1765, 0.4542], ["O", 0.885, 0.8553, 0.3427], ["Hf", 0.0623, 0.9968, 0.1109], ["O", 0.0334, 0.3225, 0.8079], ["Hf", 0.0353, 0.8382, 0.4434], ["O", 0.467, 0.9945, 0.8579], ["O", 0.8755, 0.2295, 0.6314], ["O", 0.2357, 0.9661, 0.0631], ["O", 0.1043, 0.551, 0.1405], ["Hf", 0.9069, 0.9064, 0.8298], ["O", 0.4628, 0.4577, 0.0157], ["O", 0.0172, 0.8292, 0.1177], ["Hf", 0.9478, 0.6739, 0.7147], ["O", 0.1856, 0.3852, 0.5839], ["O", 0.7587, 0.6199, 0.7274], ["O", 0.7757, 0.8726, 0.9358], ["O", 0.8755, 0.3468, 0.139], ["Hf", 0.4292, 0.6853, 0.314], ["O", 0.7769, 0.0309, 0.7846], ["O", 0.0696, 0.1898, 0.045], ["Ga", 0.3654, 0.4216, 0.1326], ["O", 0.9951, 0.703, 0.541], ["O", 0.0844, 0.5934, 0.8279], ["Hf", 0.4632, 0.8088, 0.855], ["O", 0.6476, 0.2903, 0.0732], ["O", 0.2681, 0.1712, 0.3448], ["O", 0.0662, 0.0041, 0.2919], ["Hf", 0.0733, 0.3569, 0.1106], ["O", 0.3009, 0.6639, 0.4171], ["O", 0.8607, 0.2224, 0.9176], ["Hf", 0.4254, 0.5166, 0.7723], ["O", 0.9741, 0.5012, 0.6615]]}, "run_times": ["r²SCAN and HSE06 on the channel's crystal in our DFT code (8 atoms): 120 s on 16 vCPUs (Intel Xeon).", "melt, quench and vibrations of the glass with PET-MAD, 6 runs (114 atoms): 1,248 to 3,515 s each on 4 vCPUs (AMD EPYC, Intel Xeon).", "r²SCAN relaxation of the glass in our DFT code, 6 runs (114 atoms): 141 to 385 s each on 16 vCPUs (AMD EPYC).", "levels of the glass in our DFT code, once with HSE06 and twice with dielectric-dependent PBE0, 6 runs (114 atoms): 635 to 1,113 s each on 16 vCPUs (AMD EPYC, Intel Xeon).", "melt and quench of the insulator on the channel with PET-MAD, 10 runs (218 atoms): 560 to 1,276 s each on 16 vCPUs (AMD EPYC, Intel Xeon).", "r²SCAN relaxation of the stack in our DFT code, 10 runs (218 atoms): 152 to 430 s each on 16 vCPUs (AMD EPYC, Intel Xeon)."]}